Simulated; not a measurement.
{"formula": "Dy2ZnS4", "space_group": "Pnma", "property": "point defect", "of": {"defect": "Li on Zn's site"}, "method": {"name": "HSE06 supercell at one k-point, with the atoms held where r²SCAN left them after a search in PBEsol, and corrected for its size", "program": "VASP 6.6.1, with our DFT code for the band gap and the permittivities, and pydefect 0.10.1 for the correction", "known_error": "Only two deep acceptors' levels were checked, which were 0.06 and 0.13 eV deeper than measured; it binds localised holes less deeply than our study in r²SCAN, by up to 2 eV in the widest gaps."}, "notes": ["Charges from +1 to −1 were calculated, in a supercell of 56 atoms whose images lie 10.1 Å apart. There, at one mean-value k-point, away from Γ, VASP relaxed ten defect structures with PBEsol, and then, with r²SCAN, the best at each charge that the defect held. A relaxation stops, often at its first step in the second functional, once it is predicted to gain under 4 meV more in the first or 8 meV in the second, and that gain is counted. One that runs out of steps may have up to 50 meV left. The size correction (after Kumagai and Oba) uses a static permittivity of 12.2 to 14.8 by axis.", "This Li has no valence electron left to give once the defect's charge is −1, so at +1 the further holes are on the host's atoms. Only the nearest neighbours are listed, so longer bonds may be left out.", "The remaining notes are on the crystal's structure and ground state.", "Dy is calculated as trivalent, with its 4f electrons held in the core, so their moment and levels are left out. Its PAW file is pslibrary's, regenerated with an added f projector that was set by agreement with VASP.", "The gap in r²SCAN is usually too narrow, but the 4f levels that are left out, above all Pr's and Tb's, can really lie inside a wide gap, and make the real one narrower still."], "caution": "Some of these results are doubtful; see the notes after them.", "structure": {"cell": {"a": 13.49, "b": 7.879, "c": 6.301}, "sites": [["Dy", "4a", 0, 0, 0], ["Dy", "4c", 0.2336, 0.25, 0.4939], ["Zn", "4c", 0.4081, 0.25, 0.911], ["S", "4c", 0.069, 0.25, 0.7419], ["S", "4c", 0.4098, 0.25, 0.2731], ["S", "8d", 0.1681, 0.5154, 0.2454]], "relaxed_in": "r²SCAN", "starting_structure": "a calculated one from the Materials Project"}, "values": {"host_band_gap_eV": 3.32, "stable_charges": null, "transition_levels": [{"charges": "+1/-1", "above_valence_band_eV": null, "below_conduction_band_eV": null}]}, "ground_state": {"method": "r²SCAN", "program": "our DFT code", "energy_above_hull_meV_per_atom": 19, "magnetic_order_without_4f_moments": "none"}, "notes_on_the_results": {"notes": ["VASP then ran HSE06 on three of the defect's structures and on the perfect cell, with the atoms held. Those are the states that were stable in r²SCAN or might become so, and the hybrid hasn't tested any other charge. The valence-band top is the perfect cell's highest level, moved by r²SCAN's step from its k-point to the true top, and the gap of 3.3 eV is HSE06's by our DFT code. The 4f electrons of Dy are held in the core, so any band edge, level or trapping that they would bring is left out.", "As the Fermi level rises through the gap, the defect's charge seems to go from +1 to −1. (+1/−1) isn't settled: at a charge of 0, the study in r²SCAN, with self-interaction taken out, traps its hole, and the hybrid binds it less than that study does, and by under 0.6 eV if at all, on a structure from that study. Whatever that state's energy, the charges +1 and −1 cross 0.22 eV above the valence-band top and 3.10 eV below the conduction-band bottom, so the acceptor level is at least that deep. The charge of +1 may not be stable at all, since the state at a charge of 0 may lie lower.", "Counting from the valence-band top, the study from r²SCAN's energies, in the same gap, has (0/−1) at 0.40 eV. That study's energy at a charge of 0 isn't plain r²SCAN's, whose self-interaction tends to spread a carrier. The trapped hole's energy is taken from its orbital, as calculated in the same structure without that carrier.", "At a charge of −1, it has 4 S at 2.34 to 2.47 Å, where Zn had 4 S at 2.28 to 2.38 Å. At a charge of +1, it has 3 S at 2.35 to 2.44 Å, where Zn had 4 S at 2.28 to 2.38 Å (of which 1 S is now 3.21 Å away), and lies 1.4 Å off the site, and 2 S atoms have moved 0.8 to 1.0 Å off their sites, and two S have formed a bond of 2.13 Å.", "With self-interaction taken out, the study in r²SCAN traps a hole 0.40 eV from the valence-band top, at a charge of 0. Methods can differ by half an eV or more on such a carrier, even on one structure.", "These further numbers aren't settled. A state at a charge of 0 isn't counted, since a carrier is bound less than in r²SCAN with its self-interaction taken out. If it is counted, then by HSE06's own states, at +1, 0 and −1, the metastable (0/−1) lies 0.14 eV above the valence-band top.", "No starting structure put a second hole into the first one's distortion, so a state with two may lie lower than any here, which would deepen its level or add one.", "HSE06 often makes so wide a gap too narrow, by a few tenths of an eV or, in the widest, by over 2 eV, so levels may lie further from one edge or both than is given, and one just inside the true gap may be missed.", "The remaining notes are on the crystal's structure and ground state.", "Learned potentials relaxed some other structures of this formula and put them higher, and DFT didn't calculate them, so one may still be lower."]}, "run_times": {"this_property": ["Our DFT code, r²SCAN single point (28 atoms, 18 k-points): 33 s on 4 vCPUs (Intel Xeon).", "Our DFT code, HSE06 single point (28 atoms, 18 k-points): 2.7 min on 32 vCPUs (Intel Xeon).", "Our DFT code, r²SCAN single point with band energies (28 atoms, 32 k-points, bands at 4 k-points): 10 s on 16 vCPUs (AMD EPYC).", "Our DFT code, r²SCAN DFPT Γ-point phonons, permittivity and Born charges with their ground state (28 atoms, 24 k-points, 192-point k-mesh for the field's response in a reduced basis): 13 min on 16 vCPUs (AMD EPYC).", "pydefect, finite-size charge corrections, 16 runs: 2 to 5 s each on 4 vCPUs, summing to 46 s.", "Its runs, timed or not, include those on the perfect crystal, and the semilocal search for the defect's structures."]}}